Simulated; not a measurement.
{"formula": "CrNb4S8", "space_group": "P6_3/mmc", "property": "altermagnetism and spin splitting", "method": {"name": "r²SCAN", "program": "dft", "known_error": "Its classing of a given order agreed with a second analysis for all 137 antiferromagnets in our tests, so it is as sure as the calculated order and structure."}, "notes": ["The remaining notes are on the crystal's structure and ground state.", "Without a U, r²SCAN can turn an insulating sulfide or selenide with moments into a metal, as r²SCAN did GaV₄S₈ in our tests, though most such metals had no gap in HSE06 either.", "r²SCAN can give a metal moments that are too large, or that the real one lacks, and can choose the wrong order."], "structure": {"cell": {"a": 6.682, "c": 12.106}, "sites": [["Cr", "2a", 0, 0, 0], ["Nb", "2b", 0, 0, 0.25], ["Nb", "6h", 0.4937, 0.9874, 0.25], ["S", "4f", "1/3", "2/3", 0.1185], ["S", "12k", 0.1661, 0.3322, 0.6212]], "relaxed_in": "r²SCAN", "starting_structure": "a calculated one from the Materials Project"}, "values": {"is_altermagnet": false, "largest_spin_moment_within_a_sphere_μB": 2.69, "best_other_order_less_best_altermagnet_meV_per_magnetic_atom": -92}, "measured": ["Measured: ordered moment 1.5 μB (for Cr, 4.2 K)."], "ground_state": {"method": "r²SCAN", "program": "dft", "energy_above_hull_meV_per_atom": 0, "magnetic_order": "antiferromagnetic"}, "notes_on_the_results": {"notes": ["In the calculated order, spins are parallel out to 6.05 Å, and opposed in 2/3 of the Cr–Cr pairs at 6.68 Å and in 2/3 at 9.02 Å. The real crystal's pattern can be another.", "It isn't an altermagnet, since a translation takes one spin's atoms to the other's, which makes the two spins' bands the same at every k-point. Of the orders that were searched, the best altermagnet lies 92 meV per Cr higher. That compares the best order of each sort on the structure and k-points of the search's rougher runs, and so leaves out what each gains by relaxing."]}}